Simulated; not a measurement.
{"formula": "NaTl2VBr6", "space_group": "R-3", "property": "band gap", "method": {"name": "HSE06, without phonons or spin–orbit coupling, but for the values that name the coupling", "program": "dft", "known_error": "In our tests on 44 magnetic insulators of 3d metals, HSE06 missed the measured gap, mostly an edge of absorption, by 0.7 eV on average, and was usually too wide."}, "notes": ["The least direct gap is taken within one spin.", "HSE06 can hold up moments and open a false gap in a compound that is really a metal, as many with one d electron or a mixed valence are.", "That is with the moments along c, and is only an estimate, since a magnet's band edges may be other states in the two methods.", "Coordinates of k are in the reciprocal axes of the conventional cell.", "The remaining notes are on the crystal's structure and ground state.", "r²SCAN+U+rVV10 can choose the wrong magnetic order, or give one to a crystal that really has none."], "caution": "The crystal's structure or ground state is in some doubt; see the notes after the results.", "structure": {"cell": {"a": 7.659, "c": 17.471}, "sites": [["Na", "3a", 0, 0, 0], ["Tl", "6c", 0, 0, 0.2549], ["V", "3b", 0, 0, 0.5], ["Br", "18f", 0.0283, 0.4441, 0.2494]], "relaxed_in": "r²SCAN+U+rVV10 (U = 1 eV on V)", "starting_structure": "a calculated one from the Alexandria database"}, "values": {"band_gap_eV": 2.36, "gap_type": "indirect", "valence_top_at": "zone-boundary point k = (0.5, 0, 0.5)", "conduction_bottom_at": "Γ", "least_direct_gap_eV": 2.5, "least_direct_gap_at": "zone-boundary point k = (0.5, 0, 0.5)", "band_gap_with_spin_orbit_eV": 2.34, "sizes_of_the_largest_moments_within_atomic_spheres_μB": {"V": 1.83}}, "ground_state": {"method": "r²SCAN+U+rVV10", "program": "dft", "energy_above_hull_meV_per_atom": 18, "band_gap_eV": 1.2, "band_gap_with_spin_orbit_eV": 1.18, "magnetic_order": "ferromagnetic", "kind_of_order_is_decided_in_this_method": false}, "notes_on_the_results": {"notes": ["Both edges belong to the majority spin.", "The gap with spin–orbit coupling is HSE06's, less the 0.02 eV that the coupling takes from the gap in r²SCAN+U+rVV10 on this structure.", "The remaining notes are on the crystal's structure and ground state.", "The magnetic order is undecided, since the lowest states are too close to rank with confidence. The spins lie 7.3 Å or more apart and hardly couple, so they would be paramagnetic at all but the lowest temperatures.", "The gap depends on the order: in r²SCAN+U+rVV10 and on the same k-points, another state, with opposed spins and no net moment, has a gap that is 0.15 eV wider."]}, "run_times": {"this_property": ["HSE06 single point with band energies (10 atoms, 3×3×3 k-mesh, bands at 3 k-points, spin-polarised): 38 s on 16 vCPUs (Intel Xeon)."]}}